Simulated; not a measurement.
{"step": "SiBr2Cl2* → SiBr2Cl* + Cl*", "face": "NbSi₂(10-12)", "about": "Part of a network of reactions for the thermal atomic layer deposition of NbSi2 on itself. The slab was cut from the crystal at rev-vdW-DF2's lattice (a = 4.810, c = 6.607 Å), and is 7.6 Å thick, with its lowest 52% of atoms held and Si outermost. In rev-vdW-DF2 it had the lowest surface energy, by only 1 to 3%, of 24 endings of 6 low-index faces that aren't polar, each in its smallest cell, at chemical potentials midway between those of the film's equilibria with its two neighbouring solids. In rev-vdW-DF2's tests of this slab with Cl, CO and an adatom, a finer k-mesh than the energies' moved an energy of adsorption by up to 0.006 eV (0.5%), a wider cell (where the site was the same) by 0.01 eV (1.0%), and more held layers by 0.03 eV (2.5%), where the percentages are of those energies' mean size.", "method": "Plane-wave PAW DFT in our DFT code. rev-vdW-DF2 made the structures and vibrations, from starts that learned potentials proposed, and r²SCAN+rVV10, optB88-vdW and RPBE are single points on those structures. optB88-vdW is close kin to rev-vdW-DF2, so their agreement shows little, and RPBE has no dispersion, so it binds large fragments too weakly. A star marks what is adsorbed. Each fragment is alone in its cell on a clean face, where a film that grows is crowded and rough. Energies are electronic, with no zero-point energy unless they say so. The slab is Nb27Si60, with its lowest 45 atoms held, in a cell of 1.53 nm² by 25 Å, with a dipole correction. Its k-mesh is 2×2 shifted for structures and 3×3 shifted for energies, which are extrapolated from a Gaussian smearing of 0.2 eV. Each energy had a search for lower electronic states. rev-vdW-DF2's also tested for a magnet, and the other methods have spin only where it found one. Wavenumbers are with the slab held still, so by the reduced mass the stretch of a bond to one of its atoms is too low, by up to about half where that atom is much the lighter. Reactants and products are each at their lowest found, and apart, from runs that aren't among those timed here. For a metal complex that any cycle doses, a whole silane, H2, O2, O3 and N2O, that is only among the forms in which it lands from the gas. Free molecules and solids were relaxed in rev-vdW-DF2 too, in cells and meshes of their own, and each method has one cutoff for them and the slab. Atoms count as bonded within 1.22 times the sum of their covalent radii plus 0.1 Å, and hollows of different stacking aren't told apart.", "search": "The learned potential PET-MAD began 36 scans and 80 guesses with the bonds half made, and refined the lowest. Another learned potential climbed from 32 copies of the lowest tops. DFT tried 3 of the lowest paths, and a lower one may exist. Moves between sites and conformers are taken to be faster than the step. One calculator jumped between all these structures, which is the likely cause of any warning on its trajectory's energy.", "known_errors": ["Against 15 barriers of small molecules on Ru, Rh, Ir and NiAl, derived from measurements (three are those of functionals that match molecular beams, one of them RPBE), the mean absolute error was 0.41 eV (46% of the mean size) in rev-vdW-DF2, 0.50 (55%) in r²SCAN+rVV10, 0.35 (39%) in optB88-vdW and 0.16 (18%) in RPBE. On average rev-vdW-DF2 put the 7 from the gas 0.56 eV (77%) too low, the 5 splittings on the surface 0.29 eV (31%) too low and the 3 recombinations 0.28 eV (22%) too high. In rev-vdW-DF2, 29 differences between them of over 0.2 eV (0.87 on average) were 58% off, and 86% had the right sign. So rev-vdW-DF2 missed our pass mark (0.2 eV and 25%, with differences under 50% off and 85% right in sign). RPBE met it. Trends between faces are barely tested. No measured case had a halogen, a precursor or a large ligand, or was on Mo or a silicide.", "A random 162 steps were searched again on PET-MAD alone, about three times as hard and from another seed. In rev-vdW-DF2 its top was over 0.1 eV lower (about 14% of a typical barrier) in 24, and that much higher in 11. Only 10 of the lower ones were converged saddles that lead to the products, and those were at most 0.5 eV lower.", "As a test of the program alone, VASP made r²SCAN+rVV10 single points on the same structures for 1099 steps of smaller fragments without spin. Its barriers differed from our DFT code's by a mean 0.004 eV (0.6% of their mean size), and by at most 0.03."], "outcome": "The top is a saddle that was converged on DFT's forces, with a negative curvature along its mode. DFT relaxations from its two sides gave the structures before and after it. Those could stop at 0.05 eV/Å, so either may be a shelf and no true minimum.", "top_above_the_reactants_eV": {"rev-vdW-DF2": 0.37, "r²SCAN+rVV10": 0.46, "optB88-vdW": 0.42, "RPBE": 0.68, "range": "0.31 eV, 64% of their mean size (0.09 eV without RPBE)"}, "top_above_the_free_molecule_eV": {"rev-vdW-DF2": -0.1, "r²SCAN+rVV10": -0.01, "optB88-vdW": -0.16, "RPBE": 0.93, "range": "1.09 eV, 363% of their mean size (0.15 eV without RPBE)", "signs": "differ, but only by RPBE's"}, "reaction_energy_eV": {"rev-vdW-DF2": -1.37, "r²SCAN+rVV10": -1.29, "optB88-vdW": -1.22, "RPBE": -0.78, "range": "0.59 eV, 51% of their mean size (0.15 eV without RPBE)", "signs": "agree"}, "rates": {"about": "By transition-state theory, at kT/h over the highest in free energy of the top and the two sides, with no tunnelling, diffusion or count of equivalent paths. Where two fragments meet, a constant is per site, and is to be multiplied by both coverages. The adsorbate's atoms vibrate harmonically on a rigid slab, with imaginary modes and those under 50 cm⁻¹ raised to that, which understates the entropy of what is loosely bound.", "°C": [200, 300, 400], "forward": {"rev-vdW-DF2_zero_point_change_to_the_top_eV": -0.02, "rev-vdW-DF2_prefactor_over_the_top_at_300_°C_per_s": "2.2e+12", "log10_rate_constant_per_s": {"rev-vdW-DF2": [8.6, 9.3, 9.7], "r²SCAN+rVV10": [7.6, 8.5, 9.1], "optB88-vdW": [8.0, 8.8, 9.4], "RPBE": [5.3, 6.5, 7.4], "range": [3.3, 2.8, 2.3], "range_without_RPBE": [1.0, 0.8, 0.6]}}, "backward": {"rev-vdW-DF2_zero_point_change_to_the_top_eV": 0.0, "rev-vdW-DF2_prefactor_over_the_top_at_300_°C_per_s": "3.6e+12", "log10_rate_constant_per_s": {"rev-vdW-DF2": [-6.0, -2.8, -0.5], "r²SCAN+rVV10": [-6.1, -2.8, -0.6], "optB88-vdW": [-5.1, -2.0, 0.2], "RPBE": [-3.0, -0.3, 1.6], "range": [3.1, 2.5, 2.2], "range_without_RPBE": [1.0, 0.8, 0.8]}}, "from_the_gas": {"about": "Of an ideal gas that is trapped at every collision, and then either leaves or takes this step, on 15 sites a nm².", "collisions_per_site_and_s_at_10_Pa": [5000.0, 4600.0, 4200.0], "log10_chance_per_collision": {"rev-vdW-DF2": [-4.0, -4.0, -4.0], "r²SCAN+rVV10": [-4.9, -4.7, -4.6], "optB88-vdW": [-3.3, -3.4, -3.5], "RPBE": [-14.9, -13.0, -11.6], "range": [11.6, 9.6, 8.1], "range_without_RPBE": [1.6, 1.3, 1.1]}}}, "in_rev-vdW-DF2": {"apart": {"SiBr2Cl2*": "no bond to the slab", "Cl*": "Cl to 1 Nb and 1 Si", "SiBr2Cl*": "Si to 1 Nb; Br to 1 Nb"}, "along_the_path": {"before": {"eV_against_the_top_on_the_structures_mesh": -0.34, "parting_Cl1–Si2_Å": 2.04, "bonded": "no bond to the slab"}, "top": {"eV_against_the_top_on_the_structures_mesh": 0.0, "parting_Cl1–Si2_Å": 2.17, "bonded": "Cl to 1 Nb"}, "after": {"eV_against_the_top_on_the_structures_mesh": -1.01, "parting_Cl1–Si2_Å": 3.63, "bonded": "Cl to 1 Nb and 1 Si; Si to 1 Si"}}, "at_the_top": {"bonds_to_the_slab_Å": {"Cl1–Nb(s)": [2.76]}, "own_bonds_Å": {"Cl1–Si2": 2.17, "Si2–Cl3": 2.08, "Si2–Br4": 2.25, "Si2–Br5": 2.25}, "bader_charge_e": -0.25, "bader_charges_e": {"Cl1": -0.71, "Si2": 2.38, "Cl3": -0.71, "Br4": -0.6, "Br5": -0.6}, "work_function_eV": {"clean": 4.98, "with_it": 5.17}, "d_band_centre_of_the_bonded_atoms_when_clean_eV": 0.64, "largest_move_of_a_slab_atom_Å": 0.13, "wavenumbers_cm-1": "80i 15 28 38 51 61 85 94 150 161 201 244 422 445 474", "structure_Å": "Cl1 0.00 0.00 2.04; Si2 0.80 -1.84 2.87; Cl3 0.51 -1.29 4.85; Br4 3.02 -2.16 2.86; Br5 -0.55 -3.63 2.70; Nb(s) -0.42 -0.37 -0.66"}}, "notes": ["SiBr2Cl2* is taken as it lands from the gas, with no full bond from its Si to the slab. A form with one may be much lower, and may be the one in which it lands on another face.", "In RPBE the reactant lies above the free molecule at this structure, so that method's rates here mean little."], "run_times": ["a search for a fragment's poses with the learned potential PET-MAD (92 atoms): 877 s on 16 vCPUs (Intel Xeon).", "a search for a step's saddles with the learned potential PET-MAD (92 atoms): 4,512 s on 16 vCPUs (AMD EPYC).", "rev-vdW-DF2 search for a saddle and its ends in our DFT code, with the learned potential PET-MAD choosing the steps, 2 runs (92 atoms): 890 to 3,972 s each on 16 vCPUs (Intel Xeon).", "rev-vdW-DF2 relaxation of a slab in our DFT code (87 atoms): 33 s on 16 vCPUs (AMD EPYC).", "rev-vdW-DF2 single point on a slab in our DFT code, with a search for lower electronic states, 3 runs (87 to 92 atoms): 16 to 460 s each on 16 vCPUs (AMD EPYC, Intel Xeon).", "r²SCAN+rVV10 single point on a slab in our DFT code, with a search for lower electronic states, 2 runs (87 to 92 atoms): 89 to 450 s each on 16 vCPUs (AMD EPYC, Intel Xeon).", "optB88-vdW single point on a slab in our DFT code, with a search for lower electronic states, 2 runs (87 to 92 atoms): 48 s each on 16 vCPUs (AMD EPYC).", "RPBE single point on a slab in our DFT code, with a search for lower electronic states, 2 runs (87 to 92 atoms): 24 to 31 s each on 16 vCPUs (AMD EPYC).", "searches for saddles and their ends with a learned potential, and not DFT (92 atoms): 18 s on one shared H100.", "rev-vdW-DF2 force constants of an adsorbate by finite differences in our DFT code (92 atoms): 488 s on 16 vCPUs (Intel Xeon)."]}